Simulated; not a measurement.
{"formula": "TiO(SO4)·H2O", "space_group": "P2_12_12_1", "property": "elastic stiffness", "method": {"name": "r²SCAN, from the stresses under strains of about 1% with the atoms relaxed, at 0 K", "program": "dft", "known_error": "In our tests of r²SCAN on semiconductors and insulators without moments, the bulk modulus was typically 6% from the measured one (167 crystals), and the shear modulus 4%, mostly too high (57)."}, "notes": ["The constants are the independent ones, in Voigt's notation, with x along a and y in the plane of a and b.", "The first three moduli are a polycrystal's, as Hill's means of Reuss's and Voigt's bounds, and they give the sound speeds and the Debye temperature. The hydrostatic bulk modulus is a single crystal's, in the limit of zero pressure. The minimum conductivity is Cahill's estimate of what vibrations alone would carry in the same solid fully disordered, at high temperature, and isn't the crystal's.", "An elastically stable crystal can still have unstable vibrations.", "The remaining notes are on the crystal's structure and ground state.", "In a wide-gap oxide of Ti, V, Nb, Ta, Mo or W, the gap in r²SCAN is typically 0 to 15% below the measured edge of absorption, by our tests."], "values": {"bulk_modulus_GPa": 34.9, "shear_modulus_GPa": 27.2, "young_modulus_GPa": 64.8, "poisson_ratio": 0.19, "elastically_stable": true, "elastic_constants_GPa": {"C11": 104, "C12": 11.8, "C13": 18.7, "C22": 95.2, "C23": 14.8, "C33": 44.3, "C44": 17.0, "C55": 24.8, "C66": 38.3}, "density_g_per_cm3": 2.73, "hydrostatic_bulk_modulus_GPa": 32.8, "bulk_modulus_bounds_GPa": [32.8, 37.1], "shear_modulus_bounds_GPa": [25.2, 29.2], "universal_anisotropy_index": 0.94, "bulk_over_shear_modulus": 1.28, "young_moduli_along_x_y_z_GPa": [95.6, 89.9, 39.2], "linear_compressibilities_along_x_y_z_per_TPa": [5.62, 7.03, 17.9], "longitudinal_sound_speed_km_per_s": 5.11, "transverse_sound_speed_km_per_s": 3.16, "mean_sound_speed_km_per_s": 3.48, "debye_temperature_K": 469, "minimum_lattice_thermal_conductivity_W_per_m_K": 1.3}, "measured": ["Measured: density 2.71 g/cm³ (orthorhombic)."], "structure": {"cell": {"a": 5.1, "b": 8.654, "c": 9.822}, "sites": [["Ti", "4a", 0.2437, 0.2114, 0.3794], ["H", "4a", 0.0727, 0.0752, 0.9502], ["H", "4a", 0.1143, 0.9274, 0.4689], ["S", "4a", 0.2334, 0.5847, 0.3241], ["O", "4a", 0.0342, 0.1374, 0.2108], ["O", "4a", 0.0399, 0.7321, 0.0212], ["O", "4a", 0.0728, 0.337, 0.738], ["O", "4a", 0.2193, 0.3876, 0.9685], ["O", "4a", 0.2348, 0.0226, 0.9256], ["O", "4a", 0.251, 0.5845, 0.7922]], "relaxed_in": "r²SCAN", "starting_structure": "a calculated one from the Materials Project"}, "ground_state": {"method": "r²SCAN", "program": "dft", "energy_above_hull_meV_per_atom": 0, "magnetic_order": "none"}, "run_times": {"this_property": ["r²SCAN relaxation in a fixed cell for the elastic constants, 7 runs (40 atoms, 54 k-points): from 35 s (6 steps) to 91 s (10 steps) on 16 vCPUs (AMD EPYC), summing to 7.4 min."]}}